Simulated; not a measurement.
{"formula": "Sr2SiS4", "space_group": "P2_1/m", "property": "Raman spectrum", "method": {"name": "harmonic modes at Γ, from force constants, Born charges and Raman tensors by perturbation theory in r²SCAN, with Placzek's formula for a powder's areas at 532 nm and 300 K, off resonance", "program": "The DFT code, with our own scripts for the modes, their symmetries and their areas", "known_error": "In our tests on 40 insulators, half of 110 measured Raman lines were met within 1.4%, and nine in ten within 7%; none of those crystals had an imaginary mode at Γ."}, "notes": ["Strongest means of largest area. Widths aren't calculated, and a narrow line may stand taller.", "Only a few kinds of bond are examined in naming a mode's motion, so it may also stretch others.", "The remaining notes are on the crystal's structure and ground state.", "The gap in r²SCAN is typically 20 to 30% too narrow, by our tests."], "caution": "Some of these results are doubtful; see the notes after them.", "structure": {"cell": {"a": 6.602, "b": 6.659, "c": 8.261, "beta": 108.25}, "sites": [["Sr", "2e", 0.216, 0.25, 0.0482], ["Sr", "2e", 0.2751, 0.25, 0.5707], ["Si", "2e", 0.7788, 0.25, 0.2033], ["S", "2e", 0.5827, 0.25, 0.3644], ["S", "2e", 0.6134, 0.25, 0.9382], ["S", "4f", 0.0101, 0.5016, 0.737]], "relaxed_in": "r²SCAN", "starting_structure": "a calculated one from the Materials Project"}, "values": {"lines_allowed_by_symmetry": 21, "strongest_line_cm-1": null, "strongest_line_percent_of_area": null, "strongest_line_efficiency_1e-9_per_cm_per_sr": null, "total_efficiency_1e-9_per_cm_per_sr": null, "lines": [{"frequency_cm-1": 38, "symmetry": "Bg", "area_percent_of_strongest": null, "kinetic_energy_and_motion": "Sr 70%, S 29%"}, {"frequency_cm-1": 76, "symmetry": "Ag", "area_percent_of_strongest": null, "kinetic_energy_and_motion": "Sr 84%"}, {"frequency_cm-1": 81, "symmetry": "Bg", "area_percent_of_strongest": null, "kinetic_energy_and_motion": "Sr 80%, S 20%"}, {"frequency_cm-1": 94, "symmetry": "Ag", "area_percent_of_strongest": null, "kinetic_energy_and_motion": "Sr 79%, S 18%"}, {"frequency_cm-1": 97, "symmetry": "Bg", "area_percent_of_strongest": null, "kinetic_energy_and_motion": "S 64%, Sr 23%; shifts SiS₄ groups"}, {"frequency_cm-1": 98, "symmetry": "Ag", "area_percent_of_strongest": null, "kinetic_energy_and_motion": "Sr 75%, S 19%"}, {"frequency_cm-1": 118, "symmetry": "Ag", "area_percent_of_strongest": null, "kinetic_energy_and_motion": "Sr 84%, S 16%"}, {"frequency_cm-1": 121, "symmetry": "Bg", "area_percent_of_strongest": null, "kinetic_energy_and_motion": "S 78%"}, {"frequency_cm-1": 147, "symmetry": "Ag", "area_percent_of_strongest": null, "kinetic_energy_and_motion": "S 63%, Si 21%, Sr 15%; shifts SiS₄ groups"}, {"frequency_cm-1": 154, "symmetry": "Bg", "area_percent_of_strongest": null, "kinetic_energy_and_motion": "S 90%; turns SiS₄ groups"}, {"frequency_cm-1": 159, "symmetry": "Ag", "area_percent_of_strongest": null, "kinetic_energy_and_motion": "S 58%, Sr 28%; shifts SiS₄ groups"}, {"frequency_cm-1": 169, "symmetry": "Ag", "area_percent_of_strongest": null, "kinetic_energy_and_motion": "S 79%, Sr 20%; turns SiS₄ groups"}, {"frequency_cm-1": 213, "symmetry": "Bg", "area_percent_of_strongest": null, "kinetic_energy_and_motion": "S 95%; bends SiS₄ groups"}, {"frequency_cm-1": 216, "symmetry": "Ag", "area_percent_of_strongest": null, "kinetic_energy_and_motion": "S 88%; bends SiS₄ groups"}, {"frequency_cm-1": 228, "symmetry": "Bg", "area_percent_of_strongest": null, "kinetic_energy_and_motion": "S 87%; bends SiS₄ groups"}, {"frequency_cm-1": 279, "symmetry": "Ag", "area_percent_of_strongest": null, "kinetic_energy_and_motion": "S 91%; bends SiS₄ groups"}, {"frequency_cm-1": 288, "symmetry": "Ag", "area_percent_of_strongest": null, "kinetic_energy_and_motion": "S 87%; bends SiS₄ groups"}, {"frequency_cm-1": 407, "symmetry": "Ag", "area_percent_of_strongest": null, "kinetic_energy_and_motion": "S 99%; stretches Si–S symmetrically"}, {"frequency_cm-1": 522, "symmetry": "Ag", "area_percent_of_strongest": null, "kinetic_energy_and_motion": "Si 65%, S 35%; stretches Si–S antisymmetrically"}, {"frequency_cm-1": 523, "symmetry": "Bg", "area_percent_of_strongest": null, "kinetic_energy_and_motion": "Si 63%, S 37%; stretches Si–S antisymmetrically"}, {"frequency_cm-1": 540, "symmetry": "Ag", "area_percent_of_strongest": null, "kinetic_energy_and_motion": "Si 65%, S 34%; stretches Si–S antisymmetrically"}], "optical_modes_by_where_symmetry_allows_them": {"Raman": "13Ag + 8Bg", "infrared": "7Au + 11Bu"}, "mean_electronic_permittivity": 4.37}, "ground_state": {"method": "r²SCAN", "program": "dft", "energy_above_hull_meV_per_atom": 0, "magnetic_order": "none"}, "notes_on_the_results": {"notes": ["Its lines under 50 cm⁻¹ aren't counted among the strongest, in the shares or in the efficiencies. They lie close to the laser's own line, and their areas go nearly as the inverse square of an unsure frequency. As calculated, and in percent of the strongest line above 50 cm⁻¹, the area is 59 at 38 cm⁻¹.", "By the unsettled areas, the line of largest area above 50 cm⁻¹, at 407 cm⁻¹ and of symmetry Ag, has an efficiency of 308 × 10⁻⁹ per cm and steradian, and 41% of the area of all the lines above 50 cm⁻¹. Together, they have 746 × 10⁻⁹ per cm and steradian.", "No strongest line or area counts as a value, since the structure is unstable as calculated.", "In the vibration at 407 cm⁻¹, with the largest move of an atom taken as 0.1 Å, the first-order changes of length include +0.07 to +0.11 Å for Si–S (2.12 to 2.13 Å long) and −0.10 to +0.02 Å for Sr–S (2.95 to 3.51 Å long, and changing most at 3.16).", "For the three strongest lines above 50 cm⁻¹ by the unsettled areas, the sites with at least 15% of the kinetic energy are: S3 (41%), S2 (30%) and S1 (28%) in the Ag line at 407 cm⁻¹; S3 (68%) in the Ag line at 288 cm⁻¹; S3 (57%) and S1 (19%) in the Ag line at 279 cm⁻¹. An element's sites are numbered in the structure's order.", "An imaginary frequency means that in r²SCAN the crystal would distort along that vibration. Moving the atoms along the vibration at 31i cm⁻¹ would lower the space group to P2_1.", "An imaginary mode, Au at 31i cm⁻¹, isn't Raman-active, and so isn't among the lines.", "Its harmonic spectrum, by frozen waves, has a mode of 31i cm⁻¹ at Γ, so the crystal may distort at 0 K, and all of this is for the undistorted structure.", "The remaining notes are on the crystal's structure and ground state.", "Learned potentials relaxed some other structures of this formula and put them higher, and DFT didn't calculate them, so one may still be lower."]}, "run_times": {"this_property": ["r²SCAN DFPT Γ-point phonons, permittivity and Born charges with their ground state (14 atoms, 24 k-points, further k-points of its own for the field's response): 31 s on 16 vCPUs (AMD EPYC).", "r²SCAN DFPT Γ-point phonons with their ground state (14 atoms, 96 k-points): 46 s on 16 vCPUs (AMD EPYC).", "r²SCAN DFPT Raman tensors and χ⁽²⁾ with their ground state (14 atoms, 18 k-points, 100-point k-mesh for the density and further k-points of its own for the field's response): 1.9 min on 16 vCPUs (AMD EPYC).", "Together these used 50 vCPU-minutes."]}}